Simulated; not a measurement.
{"film": "amorphous Ga–Zn oxide (Ga:Zn = 2:1)", "defect": "an added water molecule", "series": "Water molecules in amorphous Ga–Zn oxide (Ga:Zn = 2:1), from site to site", "method": "Plane-wave PAW DFT in our DFT code, at the one k-point (¼, ¼, ¼) and at the film's own fixed lattice. r²SCAN found the structures, with the middle of a smooth cutoff at 330 eV in the searches and then at 540 eV. HSE06, DD-PBE0 and HISS are single points at those structures, at 510 eV. DD-PBE0 has 1/ε∞ = 0.313 of exact exchange, by the film's calculated ε∞, and HISS is a double range-separated hybrid. An even number of electrons was relaxed without spin, and then tested for a lower magnetic state in r²SCAN, but not in the hybrids. \"HSE06, relaxed\" is no single point, but has each structure converged again in HSE06. At each charge DFT relaxed starting structures about the site. Where a first round of those gave a form of the wanted sort, with an even number of electrons, a learned potential proposed more. The lowest form of that sort was taken, which needn't be the lowest in the cell. Where hops were searched, it then settled, step by step, into any lower minimum that it reaches with its charge kept, either over less than 0.2 eV or, if that minimum is no hop away, by a way no higher than its lowest hop. The film wasn't annealed about it. Only the neutral molecule was searched, whole or split into two hydroxyls. For those, each H in turn was also tried on every O within 6 Å of the chosen one, so they needn't be neighbours. The first starts lay within about 3.5 Å of the chosen O, and were followed wherever they relaxed to. No dispersion correction was added, which would lower a molecule's energy in the film. Its turning and rattling are treated as harmonic vibrations, which is crude in a wide void. A formation energy counts from the free molecule at rest. The edges are from a 2×2×2 mesh through Γ. Electrons that spread over more than a quarter of the atoms are the band's, and give no value. Atoms' charges and spins, lengths and harmonic wavenumbers are r²SCAN's, the last with all but the defect's own atoms held. A free energy adds the ideal gases, those atoms' modes and an O₂'s spin states, less the chosen O's three modes for each O of the film that those atoms include or replace, and no other change in the film's vibrations or edges. To see whether the glass itself had relaxed, each of r²SCAN's forms was undone and relaxed, which can miss a gain. A form one hop away wasn't, and may include one. It's the end of a hop that was recorded, and others may end lower. In, Ga and Zn count as bonded to O, F or N within 2.65, 2.35 and 2.5 Å, and to Cl within 0.35 more. Two anions are bonded within 2.1 Å, or 2.3 with Cl. A metal's count of O leaves out an added O₂. Its bond to O is broken or made if it passes that length by 0.15 Å on both sides. Coordinates are in Å from the middle of the defect's anions, or from the O that has most of a lone hole, as are a form's distances to the chosen site and to other forms. The film's change leaves out any atom that is added or taken out, with its bonds.", "film's_making": "The film is modelled by 8 cubic, periodic and stoichiometric cells of 168 atoms, with no surface and no hydrogen of their own. A learned potential cooled each from a melt, at 10 K/ps from 1,900 to 700 K, at no pressure. r²SCAN relaxed the cells to zero pressure, though a cube keeps a shear stress of about 1 GPa, and aged them: it put a vacancy (neutral, and +2) or a proton at each O, or a hydride beside each metal atom, relaxed, undid that and relaxed again, and kept any form that was over 0.04 eV lower with no O–O or metal–metal bond. A wider search can still find lower ones. A sputtered or ALD film isn't made so, and its structure may differ.", "known_errors": "At 30 sites of ten such defects in three compositions, r²SCAN's search was repeated with up to twice the starts and other random shakes. Of their 55 forms, 51 kept their energy within 0.05 eV. The other four differed by 0.3 to 0.5 eV (20 to 35% of r²SCAN's mean gap), two each way, so a search can miss a lower form. In cells four times as large, relaxed again in r²SCAN at the lower cutoff and with no new search, 55 formation energies moved by 0.13 eV, and 39 levels by 0.12 (root mean squares; both about 9% of that gap). Those of charged added O, of two holes and of two trapped electrons moved by up to 0.5. At the same structures, 16 r²SCAN levels differed in VASP by 0.04 eV, and 47 formation energies by 0.08 (root mean squares; 3 and 6% of that gap).", "lab_check": "No energy or level of this defect in an amorphous film was compared with a measurement, so those and their trends with composition are unchecked. In crystals, the enthalpies of making Zn(OH)₂, GaOOH and In(OH)₃ from their metals' oxides and water vapour were compared with measured ones, at 298 K and with r²SCAN's harmonic modes. HSE06's were 20% off (0.14 eV for each H₂O; a root mean square), within our bar of 0.2 eV, DD-PBE0's 19%, HISS's 18% and r²SCAN's 6%. HSE06's changes between metals were off by 97% of the measured changes (0.2 eV), which misses our bar of 50%, mostly as it binds GaOOH's water too weakly. The other hybrids' were about as far off, and r²SCAN's by 25%.", "cell": {"atoms": "Ga48 Zn24 O96", "side_Å": 12.77, "film's_density_g/cm³": 5.08}, "site": "cell 2, site 85, an O that was chosen beside its cell's widest void", "cell's_gap_eV": {"r²SCAN": 1.55, "HSE06": 2.74, "DD-PBE0": 4.08, "HISS": 3.7, "HSE06, relaxed": 2.79}, "charges": [{"charge": "0", "starting_structures": "173", "it_is": "two hydroxyls", "its_anions": [{"atom": "O", "its_metals_(and_how_many_O_each_has)": "Zn at 1.99 Å (4 O), Zn at 2.00 Å (4 O), Zn at 2.18 Å (5 O)", "Bader_charge_e": -1.29}, {"atom": "O", "its_metals_(and_how_many_O_each_has)": "Zn at 2.01 Å (4 O), Zn at 2.04 Å (4 O), Ga at 2.12 Å (5 O)", "Bader_charge_e": -1.3}], "hydrogen": [{"nearest_O_Å": 0.997, "next_O_Å": 1.71, "between_those_O_Å": 2.7, "nearest_O's_metals": "Zn at 2.01 Å (4 O), Zn at 2.04 Å (4 O), Ga at 2.12 Å (5 O)", "other_H_Å": 3.998, "Bader_charge_e": 0.62}, {"nearest_O_Å": 0.982, "next_O_Å": 1.87, "between_those_O_Å": 2.77, "nearest_O's_metals": "Zn at 1.99 Å (4 O), Zn at 2.00 Å (4 O), Zn at 2.18 Å (5 O)", "other_H_Å": 3.998, "Bader_charge_e": 0.62}], "from_the_chosen_site_Å": 3.95, "film's_change": {"furthest_move": "O by 1.16 Å", "move_over_0.5_Å": "2 O, 1 Ga and 3 Zn", "bonds_broken": "1 Ga–O and 2 Zn–O", "bonds_made": "2 Ga–O"}, "atoms_within_3.5_Å_xyz": "Zn 0.71 0.48 -0.79; O 1.28 -0.27 0.96; O -1.28 0.27 -0.96; H 1.30 -1.25 0.86; H -1.59 1.13 -0.55; O -1.56 0.20 1.65; Ga -1.90 -1.20 0.43; O 1.48 -0.90 -1.95; O -0.58 -2.48 0.97; Zn 0.04 0.07 2.72; O 0.86 2.32 -1.39; O -1.82 2.67 0.16; Ga -2.20 1.98 1.84; Zn 2.97 0.43 1.77; Ga 2.85 -1.72 -1.06", "its_own_atoms'_wavenumbers_cm⁻¹": [3404, 3095, 1126, 1097, 1090, 779, 469, 433, 380, 349, 305, 302], "formation_energy_eV": {"r²SCAN": -1.86, "HSE06": -1.53, "DD-PBE0": -1.54, "HISS": -1.53, "HSE06, relaxed": -1.52}, "to_add_for_a_free_energy_eV": {"against": "0.01 bar of H₂O"}, "lowest_form_of_the_other_sort": {"it_is": "a whole molecule", "its_anions": [{"atom": "O", "its_metals_(and_how_many_O_each_has)": "Zn at 2.08 Å (5 O), Zn at 2.30 Å (5 O)", "Bader_charge_e": -1.29}], "hydrogen": [{"nearest_O_Å": 1.021, "next_O_Å": 1.54, "between_those_O_Å": 2.55, "nearest_O's_metals": "Zn at 2.08 Å (5 O), Zn at 2.30 Å (5 O)", "other_H_Å": 1.572, "Bader_charge_e": 0.64}, {"nearest_O_Å": 1.005, "next_O_Å": 1.68, "between_those_O_Å": 2.64, "nearest_O's_metals": "Zn at 2.08 Å (5 O), Zn at 2.30 Å (5 O)", "other_H_Å": 1.572, "Bader_charge_e": 0.65}], "from_the_chosen_site_Å": 2.74, "film's_change": {"furthest_move": "Zn by 2.35 Å", "move_over_0.5_Å": "2 Zn and 4 O", "bonds_broken": "5 Zn–O", "bonds_made": "2 Ga–O and 3 Zn–O"}, "atoms_within_3.5_Å_xyz": "O 0.00 0.00 0.00; H -1.00 0.10 0.03; H 0.10 -0.87 -0.53; Zn 0.78 1.61 -1.06; Zn 1.91 -0.02 1.28; O 0.28 -2.07 -1.47; O -2.59 0.00 -0.50; O 0.38 -0.40 2.80; O 2.28 1.71 0.45; O 0.36 0.76 -2.80; O -1.21 -2.59 0.83; O 2.59 -1.57 0.14; O -0.30 2.25 2.01; Ga -0.39 -2.02 2.32; Zn -0.62 -1.04 -2.88; O -0.34 3.27 -0.43; Ga 2.17 -2.18 -1.53", "its_own_atoms'_wavenumbers_cm⁻¹": [3005, 2643, 1675, 1120, 979, 785, 371, 306, 223], "formation_energy_eV": {"r²SCAN": -0.94, "HSE06": -0.51, "DD-PBE0": -0.46, "HISS": -0.28, "HSE06, relaxed": -0.51}, "to_add_for_a_free_energy_eV": {"against": "0.01 bar of H₂O"}}}], "two_hydroxyls_over_the_whole_molecule_eV": {"r²SCAN": -0.92, "HSE06": -1.01, "DD-PBE0": -1.09, "HISS": -1.25, "HSE06, relaxed": -1.01}, "note_on_the_runs": "A run of rough relaxations has up to four, with the time of all and the steps of the longest.", "run_times": ["rough r²SCAN relaxations of a search, in our DFT code, 48 runs (168 to 171 atoms): 57 to 3,521 s each on 4 vCPUs (AMD EPYC, Intel Xeon).", "relaxations with a learned potential, and not DFT (171 atoms): 8 s on one shared H100.", "r²SCAN relaxation and single point, in our DFT code, 3 runs (168 to 171 atoms): 152 to 248 s each on 8 vCPUs (AMD EPYC).", "single points in HSE06, DD-PBE0, HISS, with the search for lower states, in our DFT code, 2 runs (171 atoms): 57 to 70 s each on one H100.", "HSE06 relaxation and single point, in our DFT code, 2 runs (171 atoms): 23 to 30 s each on one H100.", "r²SCAN force constants by finite differences, in our DFT code, 3 runs (168 to 171 atoms): 215 to 1,338 s each on 8 vCPUs (AMD EPYC, Intel Xeon).", "the molecule H₂O in each method, with its modes, in our DFT code (3 atoms): 268 s on 8 vCPUs (AMD EPYC).", "single points in HSE06, DD-PBE0, HISS, with the search for lower states, in our DFT code (168 atoms): 1,977 s on 16 vCPUs (Intel Xeon).", "HSE06 relaxation and single point, in our DFT code (168 atoms): 327 s on 16 vCPUs (AMD EPYC).", "single points in r²SCAN, HSE06, DD-PBE0, HISS, with the search for lower states, in our DFT code (168 atoms): 2,506 s on 32 vCPUs (AMD EPYC).", "single points in HSE06, with the search for lower states, in our DFT code (168 atoms): 42 s on one H100."]}